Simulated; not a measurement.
{"formula": "C17H16N2S3", "space_group": "P-1", "property": "electric field gradients and quadrupole couplings", "method": {"name": "r²SCAN+rVV10", "program": "dft", "known_error": "In our tests on 74 crystals, 83 quadrupole couplings of various elements lay typically 10% from the measured ones, and within 25% four times in five, though small ones can be far off."}, "notes": ["The gradients are for atoms at rest. Vzz is the tensor's principal value of largest size. A coupling is the size of eQVzz/h, for the isotope's tabulated quadrupole moment Q (Stone, IAEA, INDC(NDS)-0833, 2021). A site's number counts its element's sites in the structure's order.", "Our tests had no ²H, and no ¹⁴N in a molecule. Where water or a CH₃, NH₃ or NH₄ group turns, a measured coupling is an average, and can be far smaller.", "The remaining notes are on the crystal's structure and ground state.", "In a crystal of molecules, the gap in r²SCAN+rVV10 was typically 35 to 45% narrower than by G₀W₀ in our tests."], "structure": {"cell": {"a": 8.271, "b": 8.947, "c": 11.383, "alpha": 84.48, "beta": 89.52, "gamma": 69.27}, "sites": [["C", "2i", 0.0527, 0.1839, 0.0246], ["C", "2i", 0.0496, 0.5976, 0.8541], ["C", "2i", 0.0712, 0.254, 0.1249], ["C", "2i", 0.0856, 0.7395, 0.0545], ["C", "2i", 0.126, 0.0332, 0.7037], ["C", "2i", 0.1417, 0.1804, 0.6674], ["C", "2i", 0.1885, 0.5201, 0.9322], ["C", "2i", 0.2061, 0.5916, 0.0328], ["C", "2i", 0.2477, 0.9224, 0.7824], ["C", "2i", 0.2733, 0.3894, 0.3866], ["C", "2i", 0.2773, 0.2189, 0.7106], ["C", "2i", 0.2918, 0.6457, 0.4364], ["C", "2i", 0.3282, 0.9117, 0.4255], ["C", "2i", 0.3587, 0.5871, 0.249], ["C", "2i", 0.3796, 0.7298, 0.2621], ["C", "2i", 0.3861, 0.958, 0.8238], ["C", "2i", 0.3998, 0.1064, 0.7881], ["H", "2i", 0.0217, 0.0023, 0.6687], ["H", "2i", 0.0361, 0.5403, 0.7769], ["H", "2i", 0.0489, 0.2657, 0.6042], ["H", "2i", 0.0964, 0.7955, 0.1327], ["H", "2i", 0.1455, 0.0686, 0.0068], ["H", "2i", 0.1802, 0.193, 0.1855], ["H", "2i", 0.139, 0.4135, 0.4111], ["H", "2i", 0.2372, 0.8068, 0.8096], ["H", "2i", 0.2421, 0.0162, 0.3709], ["H", "2i", 0.2816, 0.4038, 0.9162], ["H", "2i", 0.2787, 0.9075, 0.5142], ["H", "2i", 0.2886, 0.3343, 0.6823], ["H", "2i", 0.3029, 0.3214, 0.31], ["H", "2i", 0.3577, 0.3219, 0.4614], ["H", "2i", 0.4565, 0.92, 0.4286], ["H", "2i", 0.4837, 0.8701, 0.8826], ["N", "2i", 0.3029, 0.5382, 0.3566], ["N", "2i", 0.3357, 0.766, 0.3765], ["S", "2i", 0.2326, 0.6338, 0.5769], ["S", "2i", 0.3914, 0.4837, 0.1252], ["S", "2i", 0.4219, 0.8567, 0.1521]], "relaxed_in": "r²SCAN+rVV10", "starting_structure": "a measured one from the Crystallography Open Database"}, "values": {"sites": {"C1": {"Vzz_1e21_V_per_m2": 3.12, "asymmetry": 0.08}, "C2": {"Vzz_1e21_V_per_m2": 2.99, "asymmetry": 0.13}, "C3": {"Vzz_1e21_V_per_m2": 2.61, "asymmetry": 0.22}, "C4": {"Vzz_1e21_V_per_m2": 2.39, "asymmetry": 0.23}, "C5": {"Vzz_1e21_V_per_m2": 2.84, "asymmetry": 0.14}, "C6": {"Vzz_1e21_V_per_m2": 3.1, "asymmetry": 0.08}, "C7": {"Vzz_1e21_V_per_m2": 2.43, "asymmetry": 0.25}, "C8": {"Vzz_1e21_V_per_m2": -2.82, "asymmetry": 0.07}, "C9": {"Vzz_1e21_V_per_m2": 3.35, "asymmetry": 0.05}, "C10": {"Vzz_1e21_V_per_m2": 3.68, "asymmetry": 0.09}, "C11": {"Vzz_1e21_V_per_m2": 2.66, "asymmetry": 0.26}, "C12": {"Vzz_1e21_V_per_m2": -1.47, "asymmetry": 0.22}, "C13": {"Vzz_1e21_V_per_m2": 3.75, "asymmetry": 0.25}, "C14": {"Vzz_1e21_V_per_m2": 2.0, "asymmetry": 0.26}, "C15": {"Vzz_1e21_V_per_m2": 2.0, "asymmetry": 0.37}, "C16": {"Vzz_1e21_V_per_m2": 2.59, "asymmetry": 0.21}, "C17": {"Vzz_1e21_V_per_m2": -2.78, "asymmetry": 0.04}, "H1": {"Vzz_1e21_V_per_m2": 2.93, "asymmetry": 0.06, "isotope": "2H", "quadrupole_coupling_size_MHz": 0.202, "highest_NQR_line_MHz": 0.155}, "H2": {"Vzz_1e21_V_per_m2": 2.9, "asymmetry": 0.06, "isotope": "2H", "quadrupole_coupling_size_MHz": 0.2, "highest_NQR_line_MHz": 0.153}, "H3": {"Vzz_1e21_V_per_m2": 2.82, "asymmetry": 0.06, "isotope": "2H", "quadrupole_coupling_size_MHz": 0.195, "highest_NQR_line_MHz": 0.149}, "H4": {"Vzz_1e21_V_per_m2": 2.89, "asymmetry": 0.07, "isotope": "2H", "quadrupole_coupling_size_MHz": 0.2, "highest_NQR_line_MHz": 0.153}, "H5": {"Vzz_1e21_V_per_m2": 2.88, "asymmetry": 0.05, "isotope": "2H", "quadrupole_coupling_size_MHz": 0.199, "highest_NQR_line_MHz": 0.152}, "H6": {"Vzz_1e21_V_per_m2": 2.93, "asymmetry": 0.06, "isotope": "2H", "quadrupole_coupling_size_MHz": 0.203, "highest_NQR_line_MHz": 0.155}, "H7": {"Vzz_1e21_V_per_m2": 2.67, "asymmetry": 0.08, "isotope": "2H", "quadrupole_coupling_size_MHz": 0.185, "highest_NQR_line_MHz": 0.142}, "H8": {"Vzz_1e21_V_per_m2": 2.84, "asymmetry": 0.06, "isotope": "2H", "quadrupole_coupling_size_MHz": 0.197, "highest_NQR_line_MHz": 0.15}, "H9": {"Vzz_1e21_V_per_m2": 2.74, "asymmetry": 0.08, "isotope": "2H", "quadrupole_coupling_size_MHz": 0.19, "highest_NQR_line_MHz": 0.146}, "H10": {"Vzz_1e21_V_per_m2": 2.85, "asymmetry": 0.08, "isotope": "2H", "quadrupole_coupling_size_MHz": 0.197, "highest_NQR_line_MHz": 0.152}, "H11": {"Vzz_1e21_V_per_m2": 2.67, "asymmetry": 0.07, "isotope": "2H", "quadrupole_coupling_size_MHz": 0.184, "highest_NQR_line_MHz": 0.141}, "H12": {"Vzz_1e21_V_per_m2": 2.7, "asymmetry": 0.06, "isotope": "2H", "quadrupole_coupling_size_MHz": 0.187, "highest_NQR_line_MHz": 0.143}, "H13": {"Vzz_1e21_V_per_m2": 2.75, "asymmetry": 0.08, "isotope": "2H", "quadrupole_coupling_size_MHz": 0.19, "highest_NQR_line_MHz": 0.146}, "H14": {"Vzz_1e21_V_per_m2": 2.78, "asymmetry": 0.08, "isotope": "2H", "quadrupole_coupling_size_MHz": 0.192, "highest_NQR_line_MHz": 0.148}, "H15": {"Vzz_1e21_V_per_m2": 2.73, "asymmetry": 0.08, "isotope": "2H", "quadrupole_coupling_size_MHz": 0.189, "highest_NQR_line_MHz": 0.145}, "H16": {"Vzz_1e21_V_per_m2": 2.84, "asymmetry": 0.07, "isotope": "2H", "quadrupole_coupling_size_MHz": 0.196, "highest_NQR_line_MHz": 0.151}, "N1": {"Vzz_1e21_V_per_m2": -6.6, "asymmetry": 0.07, "Vzz_axis": "at 88° to its shortest bond (to C)", "isotope": "14N", "quadrupole_coupling_size_MHz": 3.26, "highest_NQR_line_MHz": 2.5}, "N2": {"Vzz_1e21_V_per_m2": -6.93, "asymmetry": 0.06, "Vzz_axis": "at 90° to its shortest bond (to C)", "isotope": "14N", "quadrupole_coupling_size_MHz": 3.42, "highest_NQR_line_MHz": 2.62}, "S1": {"Vzz_1e21_V_per_m2": 21.7, "asymmetry": 0.58, "isotope": "33S", "quadrupole_coupling_size_MHz": 36.5, "highest_NQR_line_MHz": 19.2}, "S2": {"Vzz_1e21_V_per_m2": -25.0, "asymmetry": 0.78, "isotope": "33S", "quadrupole_coupling_size_MHz": 42.0, "highest_NQR_line_MHz": 23.0}, "S3": {"Vzz_1e21_V_per_m2": -24.4, "asymmetry": 0.77, "isotope": "33S", "quadrupole_coupling_size_MHz": 41.0, "highest_NQR_line_MHz": 22.4}}}, "ground_state": {"method": "r²SCAN+rVV10", "program": "dft", "energy_above_hull_meV_per_atom": 187, "magnetic_order": "none"}, "notes_on_the_results": {"notes": ["By Löwdin's projections, N1's p orbital along the axis of Vzz holds 1.49 electrons, and the two across it 1.18 each on average; N2's p orbital along the axis of Vzz holds 1.51 electrons, and the two across it 1.18 each on average. These counts move charge from anions to cations, so they compare only between sites with like neighbours, and to about 0.03 electron. In our tests such counts followed large changes of a gradient, but not always those of about 10%."]}, "run_times": {"this_property": ["r²SCAN+rVV10 single point with electric field gradients (76 atoms, 60 k-points): 42 s on 16 vCPUs (AMD EPYC).", "r²SCAN+rVV10 single point (76 atoms, 60 k-points): 52 s on 16 vCPUs (AMD EPYC).", "Together these used 25 vCPU-minutes."]}}